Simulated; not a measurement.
{"formula": "AgZn2AlS4", "space_group": "I-42m", "property": "refractive index and optical absorption", "method": {"name": "r²SCAN by independent particles, moved to HSE06's gap, without excitons, local fields, phonons or spin–orbit coupling", "program": "dft", "known_error": "In our tests on 54 crystals with direct gaps over 1.2 eV, it missed the refractive index measured below the gap by 3% on average, while Abbe numbers were about a quarter too high, and absorption near the edge was often only half the measured."}, "notes": ["The onsets share the error of HSE06's gap. In our tests on 80 compounds of Cu or Ag, HSE06 missed the measured gap by 0.35 eV on average, and was usually too narrow.", "The remaining notes are on the crystal's structure and ground state.", "r²SCAN puts Cu's and Ag's filled d levels too high, so such a compound's gap is typically 0.6 to 1.1 eV too narrow, and can close."], "structure": {"cell": {"a": 5.538, "c": 10.629}, "sites": [["Ag", "2a", 0, 0, 0], ["Zn", "4d", 0, 0.5, 0.25], ["Al", "2b", 0, 0, 0.5], ["S", "8i", 0.2292, 0.2292, 0.3711]], "relaxed_in": "r²SCAN", "starting_structure": "a calculated one from the Alexandria database"}, "values": {"refractive_index_at_long_wavelengths": 2.28, "electronic_permittivity": 5.22, "refractive_index_at_589_nm": 2.38, "refractive_index_at_589_nm_by_polarisation": {"across c": 2.39, "along c": 2.36}, "birefringence_at_long_wavelengths": 0.024, "birefringence_at_589_nm": 0.023, "abbe_number": 18, "onset_of_direct_absorption_at_1_per_μm_eV": 3.21, "onset_above_band_gap_eV": 0.11, "onset_of_direct_absorption_at_10_per_μm_eV": 4.42, "direct_absorption_at_589_nm_per_μm": 0, "efficiency_of_an_ideal_solar_cell_0.5_μm_thick_by_direct_absorption_percent": 2.8}, "ground_state": {"method": "r²SCAN", "program": "dft", "energy_above_hull_meV_per_atom": 13, "magnetic_order": "none"}, "notes_on_the_results": {"notes": ["Every transition is moved up by 0.67 eV, which makes the least direct gap 3.09 eV, as in HSE06. That is also its band gap.", "The transition across r²SCAN's least direct gap, at Γ, is allowed: its Kane energy 2|p|²/m is 2.4 eV, as a mean over polarisations (0.00 across c and 7.1 along c). Another strong transition lies only 0.12 eV higher, and isn't counted.", "Some polarisation reaches 1 per μm at 3.12 eV, and at 3.24 eV all of them do, a spread of 0.13 eV. By axis, it is first reached at 3.24 eV across c and 3.12 eV along c.", "Up to 10 eV, the mean ε₂, smoothed, has peaks of 8.4 at 6.2 eV and 9.5 at 7.7 eV.", "Sunlight (AM1.5G) offers 1.4 mA/cm² above the band gap of 3.09 eV, of which a film 500 nm thick on a mirror, with no reflection at its front, absorbs 1.1. With only the radiative loss of a perfect absorber with that gap, a film's efficiency would be 2.8%."]}, "run_times": {"this_property": ["HSE06 single point with band energies (8 atoms, 75 k-points, bands at 3 k-points): 32 s on 16 vCPUs (AMD EPYC).", "r²SCAN single point with independent-particle optics, 2 runs (8 atoms, 5×5×5 k-mesh): 12 s (1 k-point for the optics, 14 empty bands) and 67 s (32 empty bands) on 4 vCPUs (AMD EPYC).", "Together these used 14 vCPU-minutes."]}}